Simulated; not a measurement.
{"formula": "RuSe2", "space_group": "P2_1/m", "property": "relaxed structure and formation energy", "method": {"name": "r²SCAN+rVV10", "program": "dft", "known_error": "On layered crystals in our tests, it missed measured formation enthalpies by 0.08 eV per atom and volumes by 1.9% on average. Its competing phases and elements may have used any of our builds. Put on one zero, their energies agreed within 0.13 meV per atom in nine of ten, but about one magnetic run in fifty ended in another state."}, "notes": ["A learned potential took the relaxation's first steps, and DFT finished it. No distortion of lower symmetry was looked for, except any that an order of spins or orbitals brings, so the crystal may be unstable against one.", "The hull is built from a list of measured and predicted phases of these elements, in the same method. Most of those were relaxed by a learned potential and then loosely by DFT, which in a few left the potential's cell as it was.", "In our tests the cohesive energies of 22 transition metals missed by 0.4 eV per atom on average, and a compound carries its elements' errors in proportion.", "A label such as Se1 counts that element's sites, in the structure's order.", "The formation energy is relative to hcp Ru and trigonal Se."], "caution": "Some of these results are doubtful; see the notes after them.", "values": {"formation_energy_eV_per_atom": -0.411, "energy_above_hull_meV_per_atom": 139, "cohesive_energy_eV_per_atom": 4.44, "band_gap_eV": 0.16, "gap_is_direct": false, "least_direct_gap_eV": 0.4, "density_g_per_cm3": 7.11, "volume_Å3_per_atom": 20.15, "magnetic_order": "none", "dimensions_of_bonding": 2, "is_polar": false, "nearest_neighbours_Å": {"Ru–Se": 2.37}, "neighbours": {"Ru": "6 Se at 2.37 to 2.57 Å and 2 Ru at 2.92 Å [RuSe₆ octahedron, angles 79 to 106°]", "Se1": "3 Ru (2 at 2.50 and 1 at 2.57 Å)", "Se2": "3 Ru (1 at 2.37 and 2 at 2.48 Å)"}, "lowest_mixture_of_other_formulas": [{"formula": "Ru3Se8", "space_group": "R-3", "share_of_atoms": 0.917, "formation_energy_eV_per_atom": -0.377, "structure_is_from": "Alexandria"}, {"formula": "Ru", "share_of_atoms": 0.083}], "energy_above_that_mixture_meV_per_atom": -66}, "measured": ["Measured on RuSe2 (Pa-3): band gap 0.76 eV (single crystal, optical absorption).", "Measured on RuSe2 (Pa-3): band gap 0.9 eV.", "Measured on RuSe2 (Pa-3): cohesive energy 4.59 eV per atom (heats of formation).", "Measured on RuSe2 (pyrite, Pa-3): density 8.25 g/cm³.", "Measured on RuSe2 (Pa-3): formation enthalpy -170.55 kJ/mol.", "Measured on RuSe2 (Pa-3): formation enthalpy -175.3 kJ/mol (298.15 K, weighted average of second- and third-law evaluations, selenium vapour pressure).", "Measured on RuSe2 (pyrite type, Pa-3): formation enthalpy -161.5 kJ/mol (298 K).", "Measured on RuSe2 (Pa-3): optical gap 1.0 eV (298 K).", "Measured on RuSe2 (Pa-3): volume 17.42 Å³/atom (diffraction).", "Measured on RuSe2 (Pa-3): volume 17.41 Å³/atom (diffraction)."], "structure": {"cell": {"a": 5.781, "b": 3.577, "c": 5.849, "beta": 89.44}, "sites": [["Ru", "2e", 0.1992, 0.25, 0], ["Se", "2e", 0.5858, 0.25, 0.2133], ["Se", "2e", 0.9027, 0.25, 0.7228]], "relaxed_in": "r²SCAN+rVV10", "before_relaxation": {"source": "a calculated one from the Alexandria database", "space_group": "P2_1/m", "cell": {"a": 5.827, "b": 3.611, "c": 6.238, "beta": 90.93}, "sites": [["Ru", "2e", 0.1985, 0.25, 0.0016], ["Se", "2e", 0.5926, 0.25, 0.1983], ["Se", "2e", 0.8978, 0.25, 0.7354]]}}, "notes_on_the_results": {"notes": ["With a gap as narrow as this crystal's, r²SCAN+rVV10 can put the wrong valley lowest, as it does in Ge.", "Through its 6 Se, Ru shares edges with 6 Ru.", "The strongest bonds, judged by their lengths, form layers, and the shortest contact between those is Se–Se at 3.35 Å.", "The crystal lies 139 meV per atom above another structure of this formula, a measured one (COD 9014395) in space group Pa-3. That structure has a formation energy of −0.550 eV per atom and 17.6 Å³ per atom, and is listed with 12 atoms in its primitive cell. On its own mesh of k-points, that structure's gap is 0.5 eV in r²SCAN+rVV10 (a full calculation, which looks between those k-points, may find it up to 1 eV narrower, or closed).", "No moments survive from a start with parallel spins.", "The band gap is indirect, from a point near k = (0, 0.12, 0) to the zone-boundary point k = (0, 0, 0.5). The least direct gap lies at a point near k = (0, 0.13, 0). Here k is in the reciprocal axes of the conventional cell.", "In r²SCAN+rVV10, a gap as narrow as this crystal's is often half the real one, or less."]}, "run_times": {"relaxation_and_ground_state": ["The learned potential PET-MAD, first guess at the structure, which DFT may not use (6 atoms): 16 s on 4 vCPUs (Intel Xeon).", "r²SCAN+rVV10 single point, 4 runs (6 atoms): from 8 s (90 k-points, light settings) to 30 s (384 k-points) on 4 vCPUs (Intel Xeon), summing to 68 s.", "r²SCAN+rVV10 relaxation, 2 runs (6 atoms): 12 s (144 k-points, 9 steps) and 17 s (320 k-points, 5 steps) on 16 vCPUs (Intel Xeon).", "r²SCAN+rVV10 single point with band energies (6 atoms, 180 k-points, bands at 295 k-points): 8 s on 16 vCPUs (Intel Xeon).", "r²SCAN+rVV10 single point with band energies, 2 runs (6 atoms, 180 k-points): 11 s (bands at 9 k-points) and 19 s (bands at 42 k-points) on 4 vCPUs (Intel Xeon).", "Together these used 17 vCPU-minutes."]}}